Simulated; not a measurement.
{"step": "AlH2(iPr-amd)* → AlH(iPr-amd)* + H*", "abbreviations": {"iPr-amd": "N,N'-diisopropylacetamidinate, C8H17N2"}, "face": "θ-CuAl₂(101)", "about": "Part of a network of reactions for the thermal atomic layer deposition of CuAl2 on itself. The slab was cut from the crystal at rev-vdW-DF2's lattice (a = 6.044, c = 4.870 Å), and is 6.3 Å thick, with its lowest 42% of atoms held and Al and Cu outermost. In rev-vdW-DF2 its surface energy is 20% above that of the lowest face that was tried, (001), at chemical potentials midway between those of the film's equilibria with its two neighbouring solids. In rev-vdW-DF2's tests of this slab with Cl, CO and an adatom, a finer k-mesh than the energies' moved an energy of adsorption by up to 0.03 eV (2.5%), a wider cell (where the site was the same) by 0.01 eV (1.1%), and more held layers by 0.11 eV (10.4%), where the percentages are of those energies' mean size. By rev-vdW-DF2's static energies this ending would take up more Al even at the film's Al-poor limit, so a lone fragment here binds to a face that would probably be partly covered. The film is taken to be this form of the crystal, though it may grow in another, or be amorphous.", "method": "Plane-wave PAW DFT in our DFT code. rev-vdW-DF2 made the structures and vibrations, from starts that learned potentials proposed, and r²SCAN+rVV10, optB88-vdW and RPBE are single points on those structures. optB88-vdW is close kin to rev-vdW-DF2, so their agreement shows little, and RPBE has no dispersion, so it binds large fragments too weakly. A star marks what is adsorbed. Each fragment is alone in its cell on a clean face, where a film that grows is crowded and rough. Energies are electronic, with no zero-point energy unless they say so. The slab is Al64Cu32, with its lowest 40 atoms held, in a cell of 1.88 nm² by 25 Å, with a dipole correction. Its k-mesh is 2×2 shifted for structures and 2×2 shifted for energies, which are extrapolated from a Gaussian smearing of 0.2 eV. Each energy had a search for lower electronic states. rev-vdW-DF2's also tested for a magnet, and the other methods have spin only where it found one. Wavenumbers are with the slab held still, so by the reduced mass the stretch of a bond to one of its atoms is too low, by up to about half where that atom is much the lighter. Reactants and products are each at their lowest found, and apart, from runs that aren't among those timed here. Free molecules and solids were relaxed in rev-vdW-DF2 too, in cells and meshes of their own, and each method has one cutoff for them and the slab. Atoms count as bonded within 1.22 times the sum of their covalent radii plus 0.1 Å, and hollows of different stacking aren't told apart.", "search": "The learned potential PET-MAD began 18 scans and 40 guesses with the bonds half made, and refined the lowest, which it also tried at 24 other places. Another learned potential climbed from 32 copies of the lowest tops. DFT tried 4 of the lowest paths, and a lower one may exist. Moves between sites and conformers are taken to be faster than the step. One calculator jumped between all these structures, which is the likely cause of any warning on its trajectory's energy.", "known_errors": ["Against 15 barriers of small molecules on Ru, Rh, Ir and NiAl, derived from measurements (three are those of functionals that match molecular beams, one of them RPBE), the mean absolute error was 0.41 eV (46% of the mean size) in rev-vdW-DF2, 0.50 (55%) in r²SCAN+rVV10, 0.35 (39%) in optB88-vdW and 0.16 (18%) in RPBE. On average rev-vdW-DF2 put the 7 from the gas 0.56 eV (77%) too low, the 5 splittings on the surface 0.29 eV (31%) too low and the 3 recombinations 0.28 eV (22%) too high. In rev-vdW-DF2, 29 differences between them of over 0.2 eV (0.87 on average) were 58% off, and 86% had the right sign. So rev-vdW-DF2 missed our pass mark (0.2 eV and 25%, with differences under 50% off and 85% right in sign). RPBE met it. Trends between faces are barely tested. No measured case had a halogen, a precursor or a large ligand, or was on Mo or a silicide.", "In all 26 whole reactions that were checked against tabulated enthalpies (of metal halides, carbonyls and RuO₄), all four methods put the way from the gaseous precursor to the film too far uphill, by a mean 1.6 to 1.9 eV a molecule (47% to 57% of the mean size). Their spread doesn't show this error, and how it's shared among the steps is unknown.", "A random 162 steps were searched again on PET-MAD alone, about three times as hard and from another seed. In rev-vdW-DF2 its top was over 0.1 eV lower (about 14% of a typical barrier) in 24, and that much higher in 11. Only 10 of the lower ones were converged saddles that lead to the products, and those were at most 0.5 eV lower.", "As a test of the program alone, VASP made r²SCAN+rVV10 single points on the same structures for 1099 steps of smaller fragments without spin. Its barriers differed from our DFT code's by a mean 0.004 eV (0.6% of their mean size), and by at most 0.03."], "outcome": "The top is a saddle that was converged on DFT's forces, with a negative curvature along its mode. DFT relaxations from its two sides gave the structures before and after it. Those could stop at 0.05 eV/Å, so either may be a shelf and no true minimum.", "top_above_the_reactants_eV": {"rev-vdW-DF2": 0.23, "r²SCAN+rVV10": 0.26, "optB88-vdW": 0.19, "RPBE": 0.23, "range": "0.07 eV, 31% of their mean size (0.07 eV without RPBE)"}, "top_above_the_free_molecule_eV": {"rev-vdW-DF2": -1.14, "r²SCAN+rVV10": -1.54, "optB88-vdW": -1.2, "RPBE": 0.49, "range": "2.03 eV, 186% of their mean size (0.40 eV without RPBE)", "signs": "differ, but only by RPBE's"}, "reaction_energy_eV": {"rev-vdW-DF2": -0.33, "r²SCAN+rVV10": -0.24, "optB88-vdW": -0.33, "RPBE": -0.93, "range": "0.69 eV, 151% of their mean size (0.09 eV without RPBE)", "signs": "agree"}, "rates": {"about": "By transition-state theory, at kT/h over the highest in free energy of the top and the two sides, with no tunnelling, diffusion or count of equivalent paths. Where two fragments meet, a constant is per site, and is to be multiplied by both coverages. The adsorbate's atoms vibrate harmonically on a rigid slab, with imaginary modes and those under 50 cm⁻¹ raised to that, which understates the entropy of what is loosely bound.", "°C": [200, 300, 400], "forward": {"rev-vdW-DF2_zero_point_change_to_the_top_eV": -0.03, "rev-vdW-DF2_prefactor_over_the_top_at_300_°C_per_s": "1.6e+13", "log10_rate_constant_per_s": {"rev-vdW-DF2": [11.0, 11.5, 11.8], "r²SCAN+rVV10": [10.7, 11.2, 11.5], "optB88-vdW": [11.5, 11.8, 12.1], "RPBE": [11.0, 11.4, 11.8], "range": [0.8, 0.6, 0.6], "range_without_RPBE": [0.8, 0.6, 0.6]}}, "backward": {"rev-vdW-DF2_zero_point_change_to_the_top_eV": -0.05, "rev-vdW-DF2_prefactor_over_the_top_at_300_°C_per_s": "1.6e+12", "log10_rate_constant_per_s": {"rev-vdW-DF2": [6.7, 7.7, 8.4], "r²SCAN+rVV10": [7.3, 8.2, 8.9], "optB88-vdW": [7.2, 8.1, 8.8], "RPBE": [0.3, 2.4, 3.9], "range": [7.0, 5.8, 5.0], "range_without_RPBE": [0.6, 0.5, 0.5]}}, "from_the_gas": {"about": "Of an ideal gas that is trapped at every collision, and then either leaves or takes this step, on 15 sites a nm².", "collisions_per_site_and_s_at_10_Pa": [6200.0, 5600.0, 5200.0], "log10_chance_per_collision": {"rev-vdW-DF2": [0.0, 0.0, 0.0], "r²SCAN+rVV10": [0.0, 0.0, 0.0], "optB88-vdW": [0.0, 0.0, 0.0], "RPBE": [-11.2, -10.2, -9.5], "range": [11.2, 10.2, 9.5], "range_without_RPBE": [0.0, 0.0, 0.0]}}}, "in_rev-vdW-DF2": {"apart": {"AlH2(iPr-amd)*": "Al to 1 Al and 1 Cu; N to 1 Al; H to 1 Al and 1 Cu", "AlH(iPr-amd)*": "Al to 1 Al and 1 Cu; H to 1 Al", "H*": "H to 1 Al and 1 Cu"}, "along_the_path": {"before": {"eV_against_the_top_on_the_structures_mesh": -0.11, "parting_Al1–H30_Å": 2.0, "bonded": "Al to 1 Al and 1 Cu; N to 1 Al; H to 1 Al"}, "top": {"eV_against_the_top_on_the_structures_mesh": 0.0, "parting_Al1–H30_Å": 3.46, "bonded": "Al to 1 Al and 1 Cu; N to 1 Al; H to 1 Al"}, "after": {"eV_against_the_top_on_the_structures_mesh": -0.23, "parting_Al1–H30_Å": 4.2, "bonded": "Al to 1 Al and 1 Cu; N to 1 Al; H to 1 Al and 1 Cu"}}, "at_the_top": {"bonds_to_the_slab_Å": {"Al1–Cu(s)": [2.38], "Al1–Al(s)": [2.94], "N7–Al(s)": [2.08], "H30–Al(s)": [1.63]}, "own_bonds_Å": {"Al1–C6": 2.46, "C2–C6": 1.49, "Al1–N7": 2.06, "C6–N7": 1.41, "N7–C8": 1.5, "C8–C10": 1.52, "C8–C14": 1.53, "Al1–N18": 1.98, "C6–N18": 1.31, "N18–C19": 1.47, "C19–C21": 1.52, "C19–C25": 1.53, "Al1–H29": 1.59}, "bader_charge_e": -0.33, "bader_charges_e": {"Al1": 2.06, "C2": -0.0, "C6": 0.93, "N7": -1.45, "C8": 0.31, "C10": 0.0, "C14": 0.02, "N18": -1.33, "C19": 0.34, "C21": 0.01, "C25": 0.03}, "work_function_eV": {"clean": 4.58, "with_it": 3.76}, "d_band_centre_of_the_bonded_atoms_when_clean_eV": -3.3, "largest_move_of_a_slab_atom_Å": 0.13, "wavenumbers_cm-1": "256i 32 50 59 68 79 87 106 111 127 144 177 187 217 227 242 266 268 271 280 306 308 360 371 395 435 453 475 500 540 573 619 646 794 825 866 898 904 915 930 932 982 1007 1039 1101 1111 1118 1139 1150 1161 1252 1290 1305 1312 1321 1344 1347 1350 1368 1370 1409 1415 1418 1426 1428 1431 1447 1449 1450 1456 1549 1653 1838 2866 2880 2915 2923 2932 2948 2950 2978 2987 2999 3007 3012 3017 3018 3022 3027 3032", "structure_Å": "Al1 0.00 0.00 2.00; C2 -2.19 -3.16 2.87; H3 -3.24 -2.94 2.64; H4 -2.14 -3.50 3.91; H5 -1.85 -3.99 2.23; C6 -1.33 -1.96 2.64; N7 -0.03 -2.05 2.12; C8 0.93 -2.95 2.85; H9 0.72 -4.00 2.56; C10 2.34 -2.57 2.42; H11 3.07 -3.28 2.83; H12 2.60 -1.56 2.78; H13 2.46 -2.58 1.33; C14 0.80 -2.79 4.37; H15 0.94 -1.74 4.66; H16 -0.17 -3.14 4.75; H17 1.58 -3.39 4.86; N18 -1.67 -0.71 2.78; C19 -2.99 -0.22 3.20; H20 -3.76 -0.70 2.57; C21 -3.02 1.29 2.97; H22 -2.26 1.79 3.59; H23 -4.00 1.70 3.24; H24 -2.83 1.53 1.91; C25 -3.25 -0.55 4.67; H26 -4.22 -0.14 4.97; H27 -3.27 -1.63 4.86; H28 -2.47 -0.10 5.31; H29 0.93 0.67 3.11; H30 0.06 3.40 1.35; Cu(s) -0.34 0.22 -0.35; Al(s) -0.05 -2.20 0.04; Al(s) -0.42 2.65 -0.01"}}, "notes": ["Whatever has over nine atoms other than H is in a wider cell than the rest. Each energy is taken against its own cell's clean slab.", "In RPBE the reactant lies above the free molecule at this structure, so that method's rates here mean little.", "No barrier was sought between the gas and its adsorbed state."], "run_times": ["a search for a fragment's poses with the learned potential PET-MAD (126 atoms): 1,027 s on 16 vCPUs (Intel Xeon).", "a search for a step's saddles with the learned potential PET-MAD (126 atoms): 1,426 s on 16 vCPUs (AMD EPYC).", "rev-vdW-DF2 search for a saddle and its ends in our DFT code, with the learned potential PET-MAD choosing the steps, 2 runs (126 atoms): 1,387 to 2,133 s each on 16 vCPUs (Intel Xeon).", "rev-vdW-DF2 relaxation of a slab in our DFT code (96 atoms): 142 s on 16 vCPUs (Intel Xeon).", "rev-vdW-DF2 single point on a slab in our DFT code, with a search for lower electronic states, 3 runs (96 to 126 atoms): 40 to 274 s each on 16 vCPUs (Intel Xeon).", "r²SCAN+rVV10 single point on a slab in our DFT code, with a search for lower electronic states, 2 runs (96 to 126 atoms): 136 to 168 s each on 16 vCPUs (AMD EPYC, Intel Xeon).", "optB88-vdW single point on a slab in our DFT code, with a search for lower electronic states, 2 runs (96 to 126 atoms): 31 to 63 s each on 16 vCPUs (AMD EPYC).", "RPBE single point on a slab in our DFT code, with a search for lower electronic states, 2 runs (96 to 126 atoms): 27 to 66 s each on 16 vCPUs (AMD EPYC, Intel Xeon).", "searches for saddles and their ends with a learned potential, and not DFT (126 atoms): 20 s on one shared H100.", "rev-vdW-DF2 force constants of an adsorbate by finite differences in our DFT code, 5 runs (126 atoms): 857 to 2,593 s each on 16 vCPUs (AMD EPYC, Intel Xeon)."]}